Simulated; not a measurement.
{"material": "In₀.₁₂₅Al₀.₃₇₅Ga₀.₅N/GaN on GaN(10−10)", "family": "junctions of wurtzite nitrides and oxides", "design": {"substrate": "GaN", "face": "10-10", "first": "In0.125Al0.375Ga0.5N", "second": "GaN"}, "junction": "In₀.₁₂₅Al₀.₃₇₅Ga₀.₅N/GaN on GaN(10−10)", "substrate": "GaN", "face": "10-10", "method": "VASP 6.6.1, with our DFT code for larger cells. Each layer is strained to the substrate's lattice and relaxed in r²SCAN+rVV10. Its band edges are HSE06's, plus the shift that spin–orbit coupling gives the valence edge in r²SCAN. A superlattice of the two, relaxed in r²SCAN, lines them up. An alloy's conduction edge is the centre of its lowest unfolded valley. For the first layer, our DFT code then relaxed the small cell and several random ones of 256 atoms in r²SCAN+rVV10, under the same strain, and calculated their levels in HSE06. The random cells' mean edges take the place of the small cell's. They are lined up with that cell by the mean potential at their atoms. The two programs' energies are matched at the small cell's highest filled and lowest empty levels, and our DFT code's unfolded weights are scaled to match VASP's in the small cell. The superlattice, the spin–orbit shift and the structures that are shown are the small cell's.", "check_against_measurements": {"summary": "Against ten measured wurtzite junctions, all with GaN or ZnO as one side, changes in the barrier for holes were worse than predicting none. That comes from ScAlN on GaN, which missed a second-hand value (Jin et al., 2020, as quoted by Lonergan et al., 2026) by 0.79 eV. Our DFT code gives the same barrier within 0.01, and the cause is unchecked. Scandium was left out of these rules after that was seen. The other nine missed by 0.07 on average, where their measured barriers average only 0.11 and none is over 0.25, so they miss the bar too. Of four barriers for electrons, two came out at about half the measured value, and one at over twice it. Larger barriers are unchecked, and the gaps weren't scored.", "properties": {"barrier for electrons": {"bar": "missed, with only four measured junctions against the six needed, which were 0.18 eV off on barriers that average 0.33", "least_change_taken_as_resolved": "0.35 eV"}, "barrier for holes": {"bar": "missed, with an error in a change of 0.25 eV, or 0.09 without one junction with scandium, where predicting no change has 0.17 and the bar is half of that", "least_change_taken_as_resolved": "0.35 eV"}}, "failed": {"barrier for holes, counting one junction with scandium, which was then left out of the family": "an error in a change of 0.25 eV, against a bar of 0.09 and 0.17 for predicting no change"}}, "limits": "The atoms are at rest and the interfaces abrupt. Each layer is taken as coherent and uniform, whether or not it could be grown so. This method's gaps are mostly too small, by up to about 0.3 eV in cubic III–V compounds, 0.5 in cubic II–VI ones and 0.9 in ZnO, so it can close a narrow gap that is really open. In the first layer, the small cell lines indium up in a chain, which tends to lift and split its top valence levels. That is why the edges are from larger cells. The splitting and the structures that are shown, the superlattice's too, have the chain, and aren't the random alloy's. The random cells' standard errors are only from the scatter between them, and their edges aren't known to have converged with their size. In the first layer, the highest level of some random cells is a tail state with little of Γ's weight, and their band itself lies lower. The check against measurements was made without the larger cells, so it doesn't test that step.", "definition": "A barrier is the step in energy that a carrier meets in passing from the first layer into the second, as the mean of the superlattice's two interfaces. For electrons it is the second layer's conduction edge less the first's, and for holes the first layer's valence edge less the second's.", "barriers_eV": {"HSE06": {"electrons": -0.019, "holes": -0.162}, "HSE06 with spin–orbit coupling": {"electrons": -0.019, "holes": -0.163}}, "alignment_as_calculated": "of type I, with both carriers in the second layer, though its smaller barrier is near enough to zero for the method's error to change the type", "first_layer": {"material": "In0.125Al0.375Ga0.5N", "cell": "one special quasirandom structure of 32 atoms, and 12 random cells of 256 for its edges", "unstrained_a_by_Vegards_law_A": 3.197, "mean_strain_in_plane_percent": -0.12, "strain_along_growth_axis_percent": 0.05, "mean_tensile_stress_in_plane_GPa": -1.0, "mean_bond_lengths_A": {"Al–N": 1.905, "Ga–N": 1.953, "In–N": 2.092}, "band_gap_eV": {"HSE06": 3.405, "HSE06 with spin–orbit coupling": 3.404}, "standard_errors_of_the_random_cells_mean_eV": {"valence_edge": 0.016, "conduction_edge": 0.005, "gap": 0.02}, "small_cells_HSE06_valleys_above_its_own_conduction_edge_eV": {"Γ": [0.0], "U": [1.98, 1.97, 1.95], "K": [2.65], "M": [2.88, 2.85, 2.77]}, "small_cells_r2SCAN_splitting_of_top_two_valence_bands_by_strain_and_its_low_symmetry_eV": 0.211, "small_cells_own_highest_level_above_the_valence_edge_eV": 0.152, "structure_before_relaxing": {"cell_A": [[10.362, 0.0, 0.0], [0.0, 6.364, 0.0], [0.0, -3.182, 5.541]], "symbols": ["Al", "N", "Ga", "N", "Al", "N", "Ga", "N", "Ga", "N", "Ga", "N", "Ga", "N", "Ga", "N", "In", "N", "Ga", "N", "In", "N", "Ga", "N", "Al", "N", "Al", "N", "Al", "N", "Al", "N"], "positions_A": [[1.295, 0.0, 1.847], [3.238, 0.0, 1.847], [3.886, 1.591, 0.924], [0.648, 1.591, 0.924], [1.295, -1.591, 4.618], [3.238, -1.591, 4.618], [3.886, 0.0, 3.694], [0.648, 0.0, 3.694], [1.295, 3.182, 1.847], [3.238, 3.182, 1.847], [3.886, 4.773, 0.924], [0.648, 4.773, 0.924], [1.295, 1.591, 4.618], [3.238, 1.591, 4.618], [3.886, 3.182, 3.694], [0.648, 3.182, 3.694], [6.476, 0.0, 1.847], [8.419, 0.0, 1.847], [9.067, 1.591, 0.924], [5.829, 1.591, 0.924], [6.476, -1.591, 4.618], [8.419, -1.591, 4.618], [9.067, 0.0, 3.694], [5.829, 0.0, 3.694], [6.476, 3.182, 1.847], [8.419, 3.182, 1.847], [9.067, 4.773, 0.924], [5.829, 4.773, 0.924], [6.476, 1.591, 4.618], [8.419, 1.591, 4.618], [9.067, 3.182, 3.694], [5.829, 3.182, 3.694]]}, "structure_after_relaxing": {"cell_A": [[10.362, 0.0, 0.0], [0.0, 6.364, 0.0], [0.0, -3.182, 5.54]], "symbols": ["Al", "N", "Ga", "N", "Al", "N", "Ga", "N", "Ga", "N", "Ga", "N", "Ga", "N", "Ga", "N", "In", "N", "Ga", "N", "In", "N", "Ga", "N", "Al", "N", "Al", "N", "Al", "N", "Al", "N"], "positions_A": [[1.275, -0.019, 1.836], [3.182, -0.022, 1.836], [3.797, 1.599, 0.927], [0.739, 1.56, 0.902], [1.275, -1.61, 4.606], [3.182, -1.613, 4.606], [3.797, 0.008, 3.697], [0.739, -0.031, 3.672], [1.274, 3.191, 1.853], [3.206, 3.196, 1.857], [3.868, 4.756, 0.912], [0.613, 4.791, 0.931], [1.274, 1.6, 4.623], [3.206, 1.605, 4.627], [3.868, 3.165, 3.682], [0.613, 3.2, 3.701], [6.49, 0.008, 1.856], [8.614, -0.026, 1.834], [9.153, 1.612, 0.935], [5.718, 1.731, 1.004], [6.49, -1.583, 4.626], [8.614, -1.617, 4.604], [9.153, 0.021, 3.705], [5.718, 0.14, 3.774], [6.463, 3.183, 1.847], [8.413, 3.215, 1.868], [9.079, 4.758, 0.914], [5.831, 4.652, 0.848], [6.463, 1.592, 4.617], [8.413, 1.624, 4.638], [9.079, 3.167, 3.684], [5.831, 3.061, 3.618]]}}, "second_layer": {"material": "GaN", "cell": "four atoms", "unstrained_a_by_Vegards_law_A": 3.182, "mean_strain_in_plane_percent": 0.0, "strain_along_growth_axis_percent": -0.0, "mean_tensile_stress_in_plane_GPa": 0.0, "mean_bond_lengths_A": {"Ga–N": 1.947}, "band_gap_eV": {"HSE06": 3.224, "HSE06 with spin–orbit coupling": 3.222}, "HSE06_valleys_above_conduction_edge_eV": {"Γ": [-0.0], "U": [2.18, 2.18, 2.18], "K": [3.11], "M": [3.15, 3.15, 3.15]}, "r2SCAN_splitting_of_top_two_valence_bands_eV": 0.004, "structure_before_relaxing": {"cell_A": [[5.181, 0.0, 0.0], [0.0, 3.182, 0.0], [0.0, -1.591, 2.756]], "symbols": ["Ga", "N", "Ga", "N"], "positions_A": [[1.295, 0.0, 1.837], [3.238, 0.0, 1.837], [3.886, 1.591, 0.919], [0.648, 1.591, 0.919]]}, "structure_after_relaxing": {"cell_A": [[5.181, 0.0, 0.0], [0.0, 3.182, 0.0], [0.0, -1.591, 2.756]], "symbols": ["Ga", "N", "Ga", "N"], "positions_A": [[1.291, 0.0, 1.837], [3.243, 0.0, 1.837], [3.881, 1.591, 0.919], [0.652, 1.591, 0.919]]}}, "superlattice_before_relaxing": {"cell_A": [[10.362, 0.0, 0.0], [0.0, 6.364, 0.0], [0.0, 0.0, 22.103]], "symbols": ["Al", "N", "Ga", "N", "Al", "N", "Ga", "N", "Ga", "N", "Ga", "N", "Ga", "N", "Ga", "N", "In", "N", "Ga", "N", "In", "N", "Ga", "N", "Al", "N", "Al", "N", "Al", "N", "Al", "N", "Al", "N", "Ga", "N", "Al", "N", "Ga", "N", "Ga", "N", "Ga", "N", "Ga", "N", "Ga", "N", "In", "N", "Ga", "N", "In", "N", "Ga", "N", "Al", "N", "Al", "N", "Al", "N", "Al", "N", "Ga", "N", "Ga", "N", "Ga", "N", "Ga", "N", "Ga", "N", "Ga", "N", "Ga", "N", "Ga", "N", "Ga", "N", "Ga", "N", "Ga", "N", "Ga", "N", "Ga", "N", "Ga", "N", "Ga", "N", "Ga", "N", "Ga", "N", "Ga", "N", "Ga", "N", "Ga", "N", "Ga", "N", "Ga", "N", "Ga", "N", "Ga", "N", "Ga", "N", "Ga", "N", "Ga", "N", "Ga", "N", "Ga", "N", "Ga", "N", "Ga", "N", "Ga", "N"], "positions_A": [[1.275, 6.345, 1.836], [3.182, 6.342, 1.836], [3.797, 1.599, 0.927], [0.739, 1.56, 0.902], [1.275, 4.754, 4.606], [3.182, 4.751, 4.606], [3.797, 0.008, 3.697], [0.739, 6.333, 3.672], [1.274, 3.191, 1.853], [3.206, 3.196, 1.857], [3.868, 4.756, 0.912], [0.613, 4.791, 0.931], [1.274, 1.6, 4.623], [3.206, 1.605, 4.627], [3.868, 3.165, 3.682], [0.613, 3.2, 3.701], [6.49, 0.008, 1.856], [8.614, 6.338, 1.834], [9.153, 1.612, 0.935], [5.718, 1.731, 1.004], [6.49, 4.781, 4.626], [8.614, 4.747, 4.604], [9.153, 0.021, 3.705], [5.718, 0.14, 3.774], [6.463, 3.183, 1.847], [8.413, 3.215, 1.868], [9.079, 4.758, 0.914], [5.831, 4.652, 0.848], [6.463, 1.592, 4.617], [8.413, 1.624, 4.638], [9.079, 3.167, 3.684], [5.831, 3.061, 3.618], [1.275, 3.163, 7.376], [3.182, 3.16, 7.376], [3.797, 4.781, 6.467], [0.739, 4.742, 6.442], [1.275, 1.572, 10.146], [3.182, 1.569, 10.147], [3.797, 3.19, 9.237], [0.739, 3.151, 9.212], [1.274, 0.009, 7.393], [3.206, 0.014, 7.397], [3.868, 1.574, 6.452], [0.613, 1.609, 6.471], [1.274, 4.782, 10.163], [3.206, 4.787, 10.167], [3.868, 6.347, 9.222], [0.613, 0.018, 9.241], [6.49, 3.19, 7.396], [8.614, 3.156, 7.374], [9.153, 4.794, 6.475], [5.718, 4.913, 6.544], [6.49, 1.599, 10.166], [8.614, 1.565, 10.144], [9.153, 3.203, 9.245], [5.718, 3.322, 9.314], [6.463, 0.001, 7.387], [8.413, 0.033, 7.408], [9.079, 1.576, 6.454], [5.831, 1.47, 6.388], [6.463, 4.774, 10.157], [8.413, 4.806, 10.178], [9.079, 6.349, 9.224], [5.831, 6.243, 9.158], [1.291, 0.0, 12.917], [3.243, -0.0, 12.917], [3.881, 1.591, 11.999], [0.652, 1.591, 11.999], [1.291, 4.773, 15.673], [3.243, 4.773, 15.673], [3.881, 6.364, 14.754], [0.652, 0.0, 14.754], [1.291, 3.182, 18.428], [3.243, 3.182, 18.428], [3.881, 4.773, 17.51], [0.652, 4.773, 17.51], [1.291, 1.591, 21.184], [3.243, 1.591, 21.184], [3.881, 3.182, 20.266], [0.652, 3.182, 20.266], [1.291, 3.182, 12.917], [3.243, 3.182, 12.917], [3.881, 4.773, 11.999], [0.652, 4.773, 11.999], [1.291, 1.591, 15.673], [3.243, 1.591, 15.673], [3.881, 3.182, 14.754], [0.652, 3.182, 14.754], [1.291, 0.0, 18.428], [3.243, -0.0, 18.428], [3.881, 1.591, 17.51], [0.652, 1.591, 17.51], [1.291, 4.773, 21.184], [3.243, 4.773, 21.184], [3.881, 6.364, 20.266], [0.652, -0.0, 20.266], [6.472, 0.0, 12.917], [8.424, -0.0, 12.917], [9.062, 1.591, 11.999], [5.833, 1.591, 11.999], [6.472, 4.773, 15.673], [8.424, 4.773, 15.673], [9.062, 6.364, 14.754], [5.833, 0.0, 14.754], [6.472, 3.182, 18.428], [8.424, 3.182, 18.428], [9.062, 4.773, 17.51], [5.833, 4.773, 17.51], [6.472, 1.591, 21.184], [8.424, 1.591, 21.184], [9.062, 3.182, 20.266], [5.833, 3.182, 20.266], [6.472, 3.182, 12.917], [8.424, 3.182, 12.917], [9.062, 4.773, 11.999], [5.833, 4.773, 11.999], [6.472, 1.591, 15.673], [8.424, 1.591, 15.673], [9.062, 3.182, 14.754], [5.833, 3.182, 14.754], [6.472, 0.0, 18.428], [8.424, -0.0, 18.428], [9.062, 1.591, 17.51], [5.833, 1.591, 17.51], [6.472, 4.773, 21.184], [8.424, 4.773, 21.184], [9.062, 6.364, 20.266], [5.833, -0.0, 20.266]]}, "superlattice_after_relaxing": {"cell_A": [[10.362, 0.0, 0.0], [0.0, 6.364, 0.0], [0.0, 0.0, 22.103]], "symbols": ["Al", "N", "Ga", "N", "Al", "N", "Ga", "N", "Ga", "N", "Ga", "N", "Ga", "N", "Ga", "N", "In", "N", "Ga", "N", "In", "N", "Ga", "N", "Al", "N", "Al", "N", "Al", "N", "Al", "N", "Al", "N", "Ga", "N", "Al", "N", "Ga", "N", "Ga", "N", "Ga", "N", "Ga", "N", "Ga", "N", "In", "N", "Ga", "N", "In", "N", "Ga", "N", "Al", "N", "Al", "N", "Al", "N", "Al", "N", "Ga", "N", "Ga", "N", "Ga", "N", "Ga", "N", "Ga", "N", "Ga", "N", "Ga", "N", "Ga", "N", "Ga", "N", "Ga", "N", "Ga", "N", "Ga", "N", "Ga", "N", "Ga", "N", "Ga", "N", "Ga", "N", "Ga", "N", "Ga", "N", "Ga", "N", "Ga", "N", "Ga", "N", "Ga", "N", "Ga", "N", "Ga", "N", "Ga", "N", "Ga", "N", "Ga", "N", "Ga", "N", "Ga", "N", "Ga", "N", "Ga", "N", "Ga", "N"], "positions_A": [[1.279, 6.35, 1.855], [3.192, 6.359, 1.828], [3.851, 1.604, 0.914], [0.691, 1.559, 0.962], [1.282, 4.752, 4.61], [3.192, 4.747, 4.601], [3.808, 0.006, 3.691], [0.741, 6.328, 3.684], [1.276, 3.183, 1.873], [3.211, 3.177, 1.855], [3.853, 4.752, 0.923], [0.634, 4.793, 0.959], [1.277, 1.596, 4.626], [3.21, 1.599, 4.626], [3.871, 3.155, 3.678], [0.617, 3.2, 3.716], [6.487, 0.017, 1.798], [8.606, 6.329, 1.846], [9.104, 1.611, 0.941], [5.794, 1.733, 0.831], [6.483, 4.763, 4.597], [8.607, 4.74, 4.601], [9.15, 0.014, 3.707], [5.731, 0.136, 3.736], [6.475, 3.157, 1.813], [8.413, 3.215, 1.889], [9.099, 4.749, 0.955], [5.795, 4.627, 0.884], [6.469, 1.581, 4.605], [8.415, 1.618, 4.633], [9.081, 3.161, 3.692], [5.831, 3.031, 3.584], [1.281, 3.162, 7.367], [3.192, 3.16, 7.38], [3.807, 4.779, 6.464], [0.739, 4.739, 6.439], [1.275, 1.575, 10.127], [3.188, 1.569, 10.158], [3.799, 3.19, 9.246], [0.74, 3.151, 9.195], [1.275, 0.008, 7.38], [3.207, 0.013, 7.389], [3.873, 1.574, 6.448], [0.614, 1.61, 6.468], [1.279, 4.785, 10.133], [3.212, 4.795, 10.163], [3.869, 6.354, 9.212], [0.614, 0.023, 9.225], [6.482, 3.182, 7.43], [8.605, 3.149, 7.358], [9.148, 4.786, 6.464], [5.731, 4.9, 6.534], [6.486, 1.572, 10.225], [8.603, 1.559, 10.116], [9.15, 3.194, 9.221], [5.722, 3.311, 9.374], [6.467, 0.001, 7.373], [8.414, 0.033, 7.383], [9.078, 1.575, 6.441], [5.835, 1.473, 6.38], [6.46, 4.804, 10.161], [8.39, 4.81, 10.09], [9.078, 6.356, 9.188], [5.827, 6.255, 9.143], [1.285, -0.005, 12.899], [3.23, -0.014, 12.927], [3.827, 1.591, 12.016], [0.702, 1.594, 11.939], [1.286, 4.775, 15.668], [3.236, 4.775, 15.679], [3.877, 6.363, 14.76], [0.65, 0.004, 14.742], [1.288, 3.183, 18.437], [3.238, 3.183, 18.427], [3.877, 4.775, 17.514], [0.653, 4.775, 17.512], [1.29, 1.588, 21.202], [3.236, 1.592, 21.175], [3.879, 3.183, 20.261], [0.651, 3.181, 20.282], [1.287, 3.193, 12.896], [3.235, 3.206, 12.917], [3.891, 4.783, 11.985], [0.627, 4.775, 11.97], [1.288, 1.594, 15.667], [3.241, 1.596, 15.671], [3.879, 3.19, 14.755], [0.649, 3.183, 14.738], [1.29, 0.001, 18.438], [3.243, 0.002, 18.434], [3.879, 1.592, 17.511], [0.652, 1.591, 17.511], [1.283, 4.772, 21.212], [3.233, 4.769, 21.185], [3.881, 6.361, 20.273], [0.649, -0.003, 20.279], [6.468, -0.003, 12.974], [8.426, 0.012, 12.907], [9.115, 1.592, 11.991], [5.759, 1.595, 12.187], [6.475, 4.779, 15.703], [8.428, 4.776, 15.676], [9.063, 6.367, 14.752], [5.829, -0.009, 14.795], [6.475, 3.185, 18.411], [8.429, 3.187, 18.443], [9.067, 4.777, 17.518], [5.83, 4.78, 17.524], [6.469, 1.616, 21.146], [8.428, 1.595, 21.21], [9.063, 3.189, 20.287], [5.832, 3.189, 20.222], [6.462, 3.216, 12.949], [8.423, 3.184, 12.892], [9.038, 4.784, 11.957], [5.862, 4.807, 11.964], [6.469, 1.596, 15.678], [8.424, 1.596, 15.675], [9.06, 3.187, 14.744], [5.833, 3.204, 14.783], [6.471, 0.001, 18.439], [8.425, -0.001, 18.452], [9.063, 1.591, 17.521], [5.833, 1.589, 17.513], [6.476, 4.744, 21.178], [8.444, 4.767, 21.27], [9.06, 6.356, 20.299], [5.84, -0.009, 20.28]]}, "run_times": ["r²SCAN+rVV10 relaxation of the 32-atom cell in our DFT code (32 atoms): 21 s on 16 vCPUs (Intel Xeon).", "HSE06 levels of the 32-atom cell in our DFT code (32 atoms): 25 s on 16 vCPUs (AMD EPYC).", "r²SCAN+rVV10 relaxation of a random cell of 256 atoms in our DFT code, 12 runs (256 atoms): 116 to 319 s each on 32 vCPUs (AMD EPYC, Intel Xeon).", "HSE06 levels of a random cell of 256 atoms in our DFT code, 6 runs (256 atoms): 118 to 157 s each on 32 vCPUs (AMD EPYC, Intel Xeon).", "HSE06 levels of a random cell of 256 atoms in our DFT code, 6 runs (256 atoms): 17 to 23 s each on one H100."]}